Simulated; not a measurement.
{"formula": "In8GaSn2", "space_group": "Immm", "property": "relaxed structure and formation energy", "method": {"name": "r²SCAN", "program": "dft", "known_error": "On alloys and other crystals with few anions or none in our tests, it missed measured formation enthalpies by 0.05 eV per atom and volumes by 1.5% on average. Its competing phases and elements may have used any of our builds. Put on one zero, their energies agreed within 0.13 meV per atom in nine of ten, but about one magnetic run in fifty ended in another state."}, "notes": ["The hull is built from a list of measured and predicted phases of these elements, in the same method. Most of those were relaxed by a learned potential and then loosely by DFT, which in a few left the potential's cell as it was.", "The states at the Fermi level are averaged over about 0.1 eV.", "A label such as In1 counts that element's sites, in the structure's order.", "The formation energy is relative to tetragonal In, α-Ga and grey Sn.", "Our list of phases has no other structure of this formula, so none was compared.", "r²SCAN puts grey tin, the reference for Sn, about 0.1 eV per atom too far below white tin, the metal (against the real difference in Mehl et al., arXiv:2010.07168). So a metal's formation energy can be about 0.1 eV too high for each Sn atom, as our fit to measured intermetallics also finds, with a wide scatter. That changes its energy above the hull only where elemental Sn is a competing phase."], "values": {"formation_energy_eV_per_atom": 0.066, "energy_above_hull_meV_per_atom": 80, "cohesive_energy_eV_per_atom": 2.53, "band_gap_eV": 0.0, "states_at_fermi_level_per_eV_per_atom": 0.41, "unenhanced_sommerfeld_coefficient_mJ_per_K2_per_mol_of_atoms": 0.97, "density_g_per_cm3": 6.94, "volume_Å3_per_atom": 26.65, "magnetic_order": "none", "formation_energy_with_spin_orbit_eV_per_atom": 0.066, "band_gap_with_spin_orbit_eV": 0.0, "states_at_fermi_level_with_spin_orbit_per_eV_per_atom": 0.41, "dimensions_of_bonding": 3, "is_polar": false, "nearest_neighbours_Å": {"In–Ga": 3.12, "In–Sn": 3.13}, "neighbours": {"In1": "2 Sn at 3.13 Å, 6 In at 3.20 Å and 2 Ga at 3.51 Å", "In2": "2 Ga at 3.18 Å, 8 In (2 at 3.20, 2 at 3.34 and 4 at 3.42 Å) and 2 Sn at 3.30 Å [cuboctahedron]", "In3": "1 Ga at 3.12 Å, 7 In at 3.20 to 3.56 Å and 3 Sn (1 at 3.21 and 2 at 3.28 Å)", "Ga": "12 In (4 at 3.12, 4 at 3.18 and 4 at 3.51 Å) [cuboctahedron]", "Sn": "10 In at 3.13 to 3.30 Å"}, "lowest_mixture_of_other_formulas": [{"formula": "In", "space_group": "Cmce", "share_of_atoms": 0.727, "formation_energy_eV_per_atom": -0.019, "lies_below_the_elements_reference": true, "structure_is_by_analogy": true}, {"formula": "Sn", "share_of_atoms": 0.182}, {"formula": "Ga", "share_of_atoms": 0.091}], "energy_above_that_mixture_meV_per_atom": 80}, "structure": {"cell": {"a": 4.932, "b": 8.971, "c": 13.251}, "sites": [["In", "4g", 0, 0.2786, 0], ["In", "4i", 0, 0, 0.1514], ["In", "8l", 0, 0.2364, 0.3466], ["Ga", "2b", 0, 0.5, 0.5], ["Sn", "4j", 0.5, 0, 0.317]], "relaxed_in": "r²SCAN", "before_relaxation": {"source": "a calculated one from the Alexandria database", "space_group": "Immm", "cell": {"a": 5.273, "b": 8.974, "c": 12.689}, "sites": [["In", "4g", 0, 0.3021, 0], ["In", "4i", 0, 0, 0.1391], ["In", "8l", 0, 0.2102, 0.3555], ["Ga", "2b", 0, 0.5, 0.5], ["Sn", "4j", 0.5, 0, 0.2927]]}}, "notes_on_the_results": {"notes": ["DFT reaches this structure both by itself and after a learned potential has taken the relaxation's first steps. No distortion of lower symmetry was looked for, except any that an order of spins or orbitals brings, so the crystal may be unstable against one.", "The values with spin–orbit coupling rest on a further run, with no atom moved. All the others leave it out. The coupling's change in the states at the Fermi level is only rough, above all near a band's edge, since its tetrahedra aren't corrected for the bands' curvature.", "No moments survive from a start with parallel spins."]}, "run_times": {"relaxation_and_ground_state": ["The learned potential PET-MAD, first guess at the structure, which DFT may not use (11 atoms): 14 s on 4 vCPUs (AMD EPYC).", "r²SCAN single point, 7 runs (11 atoms): from 9 s (135 k-points, light settings) to 27 s (288 k-points) on 4 vCPUs (Intel Xeon), summing to 2.0 min.", "r²SCAN relaxation, 5 runs (11 atoms): from 10 s (72 k-points, 9 steps) to 29 s (288 k-points, 9 steps) on 16 vCPUs (AMD EPYC), summing to 92 s.", "r²SCAN relaxation, 2 runs (11 atoms): 35 s (45 k-points, 12 steps) and 38 s (48 k-points, 8 steps) on 4 vCPUs (Intel Xeon).", "r²SCAN single point with band energies (11 atoms, 192 k-points, bands at 161 k-points): 17 s on 16 vCPUs (AMD EPYC).", "r²SCAN single point with density of states (11 atoms, 108 k-points, 864-point k-mesh for the density of states): 11 s on 16 vCPUs (AMD EPYC).", "r²SCAN+SOC single point with density of states (11 atoms, 108 k-points, 864-point k-mesh for the density of states): 45 s on 16 vCPUs (AMD EPYC).", "Together these used 58 vCPU-minutes."]}}